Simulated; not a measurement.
{"title": "Ordered monolayers of R–SO₃H (R = 1H,1H,2H,2H-perfluorodecyl) on bare monoclinic WO₃(001)", "method": "Plane-wave PAW DFT in VASP 6.6.1, at 0 K with no vibrations. rev-vdW-DF2 relaxed the structures, and r²SCAN+rVV10, optB88-vdW and BEEF-vdW are single points on those. The three vdW-DFs use VASP's recommended PAW datasets at 500 eV, and r²SCAN+rVV10 harder ones at 600 eV. The single points have real-space projectors, a dipole correction and on a metal a finer mesh of k-points than the relaxations. Smearing is Gaussian, of 0.15 eV on a metal and otherwise 0.03, and energies are extrapolated to none. At each density, rigid molecules with extended chains were packed from random starts, the learned potential PET-MAD-S with D3 relaxed and varied the best of those, and DFT relaxed the lowest few. The free molecule is the lowest of up to four conformers, with its chain extended. A second search on the potential began from the lowest arrangements of the heads and their protons that it had found with ethyl tails.", "known_errors": "This kind of calculation missed our marks against measured monolayers, each of which was compared at its measured density, or else at the one with the lowest energy per molecule. For 33 layers the change of work function was off by 0.5 to 0.6 eV (69 to 87%, by the functional), mostly too negative, which is about as poor as guessing one value. Only 8 of those were measured from a clean face, and there rev-vdW-DF2 was off by 0.4 eV (56%). The tilts of 22 were off by 23° (109%), mostly too large. The thicknesses of 13 were off by 18%, and the densities of 18 by 19%, both mostly too small. The energies are unchecked. A second, harder search of 55 random layers found a packing over 0.1 eV lower for 3 of them, by up to 0.3 eV (16%). It moved their changes of work function, which depend strongly on the packing, by about 0.14 eV (12%) on average, and by up to 1.6 eV. Finer k-points moved 16 layers' energies by at most 0.02 eV (0.3% on average). The layer is a perfect crystal with at most three molecules in its cell, on a flat face. So small a cell can space the heads unevenly, which overstates a layer's crowding. A real layer has disordered chains, domains and pinholes, and may rebuild the face, as thiolates do on Cu, Ag and Au by binding adatoms. The search started from the stated form of the head, with acidic protons free to move, so another form may be lower. No barrier to forming the layer, or to its falling apart, was calculated. The energies leave out the entropy that a gas loses on binding, and any solvent, so they don't by themselves say which density forms. ", "face": {"name": "bare monoclinic WO₃(001)", "made": "The slab was cut from the bulk crystal, with 4 layers of octahedra, of which the lowest 2 are held. Half of the outer W keep their upright O. Its back is bare and relaxed. It keeps the lattice constants of r²SCAN+rVV10, and was relaxed again in each layer's own cell.", "caveat": "The crystal's relaxed lattice is up to 2.5% from the measured one (Acta Cryst. B 25, 1420), and the slab's W planes lie 3 to 4% further apart than in that relaxed crystal."}, "molecule": {"formula": "C₁₀H₅F₁₇O₃S", "smiles": "OS(=O)(=O)CCC(F)(F)C(F)(F)C(F)(F)C(F)(F)C(F)(F)C(F)(F)C(F)(F)C(F)(F)F", "R": "1H,1H,2H,2H-perfluorodecyl"}, "equation": "R–SO₃H → RSO₃* + H*", "notation": "* marks what is on the face, and a negative energy is downhill from the clean face and the gas. The H* is on one of the face's anions. A tilt is from the face's normal, and the thickness runs from the clean face's highest atom to each molecule's highest, both other than H, and is averaged over the cell's molecules. The change of work function is that of the vacuum level over the face, against that under the slab. It leaves out band bending.", "layers": [{"molecules_per_nm²": 3.69, "area_per_molecule_Å²": 27.1, "molecules_in_the_cell": 2, "k_points": "2×2", "energy_of_the_equation_per_molecule_eV": {"rev-vdW-DF2": -2.09, "r²SCAN+rVV10": -2.34, "optB88-vdW": -2.71, "BEEF-vdW": -1.82}, "energy_per_area_in_rev-vdW-DF2_eV_per_nm²": -7.7, "change_of_work_function_eV": {"rev-vdW-DF2": 0.13, "r²SCAN+rVV10": 0.16, "optB88-vdW": 0.13, "BEEF-vdW": 0.2}, "tilt_of_each_tail_degrees": [17, 17], "thickness_Å": 14.5, "gauche_bonds_within_the_cell's_tails": 0, "each_molecule's_bonds_to_the_face_Å": ["O–W 2.18", "O–W 2.23"], "packings_relaxed_with_the_potential": 464, "DFT's_other_packings_above_it_eV_per_molecule": [0.0, 0.03], "notes_on_the_results": {"doubts": ["Protons moved as it relaxed. In each cell the molecules have given 1 to the face, where by the equation they give 2. The values are of the relaxed structure."]}}, {"molecules_per_nm²": 1.84, "area_per_molecule_Å²": 54.2, "molecules_in_the_cell": 1, "k_points": "2×2", "energy_of_the_equation_per_molecule_eV": {"rev-vdW-DF2": -1.96, "r²SCAN+rVV10": -2.24, "optB88-vdW": -2.55, "BEEF-vdW": -1.71}, "energy_per_area_in_rev-vdW-DF2_eV_per_nm²": -3.6, "change_of_work_function_eV": {"rev-vdW-DF2": -0.66, "r²SCAN+rVV10": -0.67, "optB88-vdW": -0.67, "BEEF-vdW": -0.66}, "tilt_of_each_tail_degrees": [65], "thickness_Å": 7.7, "gauche_bonds_within_the_cell's_tails": 0, "each_molecule's_bonds_to_the_face_Å": ["O–W 2.25"], "packings_relaxed_with_the_potential": 240, "DFT's_other_packings_above_it_eV_per_molecule": [0.0, 0.07], "doubts": ["Some of these results are doubtful; see the notes after them."], "notes_on_the_results": {"doubts": ["Protons moved as it relaxed. In each cell the molecules have given none to the face, where by the equation they give 1. The values are of the relaxed structure."]}}], "between_the_densities": {"molecules_per_nm²_with_the_lowest_energy_per_molecule": {"rev-vdW-DF2": 3.69, "r²SCAN+rVV10": 3.69, "optB88-vdW": 3.69, "BEEF-vdW": 3.69}, "one_density_is_within_0.05_eV_of_the_lowest_in_every_method": true, "energy_of_each_added_molecule_eV": {"from 1.84 to 3.69 per nm²": {"rev-vdW-DF2": -2.2, "r²SCAN+rVV10": -2.4, "optB88-vdW": -2.9, "BEEF-vdW": -1.9}}, "note": "An added molecule's energy is a small difference between two layers, which magnifies their errors several times."}, "structure_of_one_layer": {"molecules_per_nm²": 3.69, "cell_Å": [[5.187, 5.208, 0.0], [-5.229, 5.208, 0.0], [0.0, 0.0, 48.0]], "atoms_Å": ["O -0.80 6.32 1.00 held", "O -1.10 1.44 1.01 held", "O 2.88 4.85 2.70 held", "O -2.56 7.49 2.78 held", "O -4.86 5.13 2.78 held", "W 4.05 6.33 2.66 held", "W -1.08 6.26 2.66 held", "O -2.29 4.81 2.75 held", "O 0.05 7.77 3.19 held", "W -3.74 3.76 3.41 held", "W 1.56 3.66 3.41 held", "O 0.37 5.11 3.17 held", "O 2.63 7.51 3.17 held", "O 0.11 2.53 3.24 held", "O 4.07 5.95 4.96 held", "O -1.42 6.23 4.98 held", "O 1.92 3.69 5.10 held", "O -3.69 4.07 5.10 held", "O 0.40 7.39 6.67 held", "O -2.21 2.54 6.73 held", "O 0.05 4.71 6.72 held", "W -1.01 6.20 6.66 held", "W -1.07 1.10 6.66 held", "O 0.46 2.13 6.73 held", "O 2.63 5.15 7.22 held", "W 1.60 3.62 7.29 held", "W -3.71 3.69 7.29 held", "O -0.02 9.96 7.22 held", "O -2.19 7.70 7.23 held", "O -2.53 5.11 7.28 held", "O -0.68 6.24 8.86 held", "O -0.98 1.37 8.87 held", "O 1.51 8.45 9.00", "O 1.21 3.56 9.02", "O 3.14 4.63 10.53", "O -2.55 7.24 10.67", "O -4.62 5.13 10.64", "W 4.22 6.14 10.59", "W -1.01 6.16 10.60", "O -2.02 4.59 10.63", "O 0.02 7.74 11.12", "W 1.60 8.75 11.15", "W 1.59 3.58 11.15", "O 0.58 5.15 11.08", "O 2.67 7.22 11.11", "O 0.09 2.49 11.21", "O 4.22 5.77 12.75", "O -1.25 6.03 12.79", "O 2.01 3.62 12.88", "O -3.52 3.89 12.88", "O 0.63 7.16 14.46", "O -1.95 2.46 14.53", "O 0.17 4.50 14.64", "W -0.89 6.07 14.52", "W 4.34 6.16 14.47", "O 0.71 1.94 14.47", "O 2.75 5.11 15.04", "W 1.78 3.54 15.00", "W 1.66 8.73 15.06", "O 0.10 9.77 15.00", "O -1.95 7.66 14.90", "O -2.43 5.04 15.09", "O 1.69 8.28 16.75", "O 1.54 3.30 16.79", "O -0.55 6.19 16.67", "S -1.31 5.93 17.95", "O -2.66 6.55 17.92", "O -1.36 4.53 18.32", "C -0.35 6.83 19.16", "C -1.11 6.97 20.47", "C -0.23 7.64 21.51", "F 0.90 6.87 21.75", "F 0.21 8.87 21.07", "C -0.98 7.85 22.87", "F -1.98 8.76 22.63", "F -1.55 6.65 23.21", "C -0.12 8.35 24.08", "F 0.78 7.38 24.40", "F 0.56 9.47 23.68", "C -0.96 8.71 25.36", "F -1.79 7.66 25.64", "F -1.72 9.81 25.08", "C -0.10 9.00 26.64", "F 0.85 9.93 26.32", "F 0.52 7.84 27.02", "C -0.93 9.54 27.86", "F -1.48 10.74 27.52", "F -1.93 8.64 28.13", "C -0.10 9.76 29.17", "F 0.90 10.66 28.92", "F 0.46 8.57 29.57", "C -0.93 10.30 30.39", "F -1.48 11.50 30.10", "F -1.90 9.44 30.73", "F -0.09 10.46 31.43", "H 0.57 6.24 19.28", "H -0.12 7.80 18.71", "H -2.01 7.60 20.33", "H -1.43 5.99 20.86", "O 4.49 6.52 16.67", "S 4.00 5.99 17.96", "O 2.52 6.39 18.12", "O 4.11 4.58 18.19", "C 4.90 6.92 19.18", "C 4.16 6.94 20.52", "C 5.01 7.64 21.56", "F 6.16 6.90 21.81", "F 5.43 8.87 21.10", "C 4.25 7.84 22.90", "F 3.23 8.74 22.65", "F 3.69 6.64 23.24", "C 5.09 8.37 24.11", "F 5.99 7.40 24.45", "F 5.77 9.48 23.71", "C 4.24 8.73 25.38", "F 3.40 7.69 25.66", "F 3.50 9.84 25.10", "C 5.10 9.02 26.67", "F 6.05 9.94 26.35", "F 5.71 7.86 27.05", "C 4.27 9.56 27.89", "F 3.71 10.76 27.55", "F 3.28 8.66 28.16", "C 5.11 9.78 29.20", "F 6.10 10.69 28.94", "F 5.67 8.61 29.59", "C 4.28 10.32 30.41", "F 3.70 11.51 30.13", "F 3.33 9.44 30.78", "F 5.14 10.50 31.45", "H 5.88 6.42 19.23", "H 5.00 7.93 18.76", "H 3.21 7.48 20.43", "H 3.95 5.92 20.88", "H 2.21 7.25 17.56", "H 2.03 2.52 17.32"]}, "run_times": ["rev-vdW-DF2 relaxation of a molecule in VASP, with the learned potential PET-MAD-S choosing the steps, 3 runs (36 atoms): 554 to 1,291 s each on 32 vCPUs (AMD EPYC).", "single points of a molecule in VASP, in rev-vdW-DF2, optB88-vdW, BEEF-vdW (36 atoms): 1,272 s on 32 vCPUs (AMD EPYC).", "single points of a molecule in VASP, in r²SCAN+rVV10 (36 atoms): 409 s on 32 vCPUs (Intel Xeon).", "search over packings with the learned potential PET-MAD-S and D3, 6 runs (88 to 136 atoms): 918 to 2,219 s each on 32 vCPUs (AMD EPYC, Intel Xeon).", "rev-vdW-DF2 relaxation in VASP, with the learned potential PET-MAD-S choosing the steps, 9 runs (64 to 136 atoms): 927 to 4,038 s each on 32 vCPUs (AMD EPYC).", "single points in VASP, in rev-vdW-DF2, optB88-vdW, BEEF-vdW, 3 runs (64 to 136 atoms): 596 to 999 s each on 32 vCPUs (AMD EPYC).", "single points in VASP, in r²SCAN+rVV10, 3 runs (64 to 136 atoms): 817 to 1,169 s each on 32 vCPUs (AMD EPYC, Intel Xeon).", "single points in VASP, in rev-vdW-DF2, with spin, 2 runs (100 to 136 atoms): 698 to 842 s each on 32 vCPUs (AMD EPYC).", "search over packings with the learned potential PET-MAD-S and D3, 6 runs (76 to 100 atoms): 500 to 826 s each on 16 vCPUs (AMD EPYC, Intel Xeon)."]}